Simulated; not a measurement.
{"material": "amorphous SiO₂/largely crystalline HfO₂ with an oxide layer of 75% V and 25% Ti", "family": "dipole layers between amorphous silica and largely crystalline hafnia", "design": {"dopant": "V", "codopant": "Ti", "share": 25}, "added_cations_1e14_per_cm2": {"Ti": 1.81, "V": 5.44}, "method": "Learned potentials made this structure. NEP89 quenched the two films, and PET-MAD relaxed them, and then, with every mass set to 25 u, melted the middle of the stack at 5000 K, held it at 3200 K for 4.5 ps, cooled it to 1400 K in 9 ps and then to 100 K, and relaxed it. r²SCAN at 500 eV (PAW, Γ point, dipole correction) then relaxed it for up to 12 steps, towards 0.12 eV/Å. Atoms tagged 0 stayed where the potentials put them, and those tagged 2 moved as one body. The undoped stacks' and crystalline oxides' values were calculated beforehand in the DFT code, with the same PAW files. A threshold shift is the vacuum step of a blank, which is the same stack with a layer of HfO₂, less this stack's.", "check_against_measurements": "This method missed its check: for six elements, differences between mean shifts were 0.32 V off, where 0.25 was allowed and predicting no change gives 0.44. That supports a large change's direction, and not its size. The other quantities are unchecked. Measured with Ti alone, in other stacks: about +0.25 V for 1 nm of its oxide (Maeng et al., Applied Physics Letters 96, 082905, 2010). No measured shift was compared for V.", "limits": "There is no silicon channel, gate metal or fixed charge, and the layer was put at the interface by hand. The potentials have no explicit long-range electrostatics. PET-MAD's energies favour large dipoles more than r²SCAN's do, so it probably exaggerates differences between layers. The slab's free faces can set its gap. The melt's height is fixed by an assumed volume for each oxide, which the added thickness mostly repeats.", "note": "This is one small glass. Its step scatters from glass to glass by 0.6 to 1.2 V, depending on the layer, so only the mean of many is a prediction. A state's shares are as the DFT code divides it among the atoms, and another division would give other shares.", "zero_of_the_shifts": "The blank only adds HfO₂ to HfO₂, which should shift nothing, yet its vacuum step lies 0.26 ± 0.05 V from that of the stack with no layer, for an unknown cause. So the zero of these shifts is unsure by about that much, and those from the blank were mostly more negative than the measured ones. This layer's mean shift is negative from the blank and positive from the stack with no layer, so the calculation doesn't show which way it moves a threshold.", "threshold_shift_of_all_cells_V": {"mean": -0.222, "standard_error": 0.061, "cells": 125, "mean_from_the_stack_with_no_layer": 0.061}, "r2SCAN": {"vacuum_step_hafnia_less_silica_eV": -1.008, "slab_gap_eV": 1.179, "highest_filled_state_shares": {"Si": 0.0, "O": 0.95, "Hf": 0.05, "V": 0.0, "Ti": 0.0}, "lowest_empty_state_shares": {"Si": 0.01, "O": 0.26, "Hf": 0.0, "V": 0.73, "Ti": 0.0}, "threshold_shift_V": -1.134, "largest_force_left_eV_per_angstrom": 0.112, "dopants": {"Ti": {"effective_coordination_number": 3.5, "oxygen_bond_angstrom": 1.799, "share_of_its_oxygens_on_Si": 0.0, "share_of_its_oxygens_on_Hf": 0.71}, "V": {"effective_coordination_number": 3.79, "oxygen_bond_angstrom": 1.708, "share_of_its_oxygens_on_Si": 0.41, "share_of_its_oxygens_on_Hf": 0.32}}, "Si_O_Si_bridges": 41, "oxygens_on_one_Si": 14, "O_O_bonds": 0}, "structure_from_the_learned_potentials": {"cell_angstrom": [10.5, 10.5, 30.0], "elements": "Si Si O O O Si O Si Si O O Si O O Si O O O O O O Si O O Si Si Si Si O O O Si O O O O Si O Si O O O O O Si O O O Si O O Si O Si O O Si O O O Si O Si O O O O O Si O Si O Hf O Hf O O O O O O O O O Hf Hf Hf Hf O O O O O O O Hf Hf Hf O O O O O Hf Hf O O O O Hf O Hf O O O Hf O Hf Hf O Hf O O Hf O O O O Hf Hf Hf O Hf O O O O O Hf O Hf O O O O O O V O V O O O O V O V O O Ti V O O O O Ti O V O O O", "tags": "110100111011100001001011010000100110001000000011011111000101111100111011111111111121212121222112112221222221222212122122121212212121112121111222111111111111111111111111111", "positions_angstrom": [[4.732, 4.446, 12.659], [5.73, 7.53, 9.673], [6.332, 1.3, 5.366], [1.128, 4.302, 16.061], [5.314, 8.679, 8.574], [4.929, 1.329, 6.22], [7.287, 0.11, 10.966], [6.962, 3.534, 10.469], [1.155, 0.349, 11.915], [9.841, 3.925, 7.093], [5.235, 4.947, 14.179], [8.917, 4.0, 12.507], [1.788, 3.583, 11.54], [1.359, 10.039, 5.613], [8.41, 9.022, 7.56], [3.289, 8.158, 5.793], [5.456, 6.79, 6.589], [5.772, 4.428, 11.352], [3.045, 9.826, 7.806], [9.927, 9.384, 7.131], [4.491, 6.628, 10.153], [8.284, 3.799, 7.555], [0.232, 1.477, 11.216], [9.658, 3.28, 13.773], [10.483, 0.13, 6.258], [1.989, 8.181, 15.369], [7.74, 1.018, 6.14], [6.879, 6.454, 7.284], [4.402, 2.863, 6.3], [0.426, 1.409, 7.128], [9.908, 4.099, 11.242], [3.821, 6.833, 6.572], [3.861, 0.31, 5.53], [3.46, 5.411, 12.345], [3.608, 8.235, 15.404], [8.003, 7.577, 6.955], [0.567, 2.962, 7.52], [3.082, 6.84, 8.051], [0.499, 3.004, 10.732], [7.867, 2.301, 7.127], [8.279, 9.181, 9.152], [9.19, 0.723, 5.387], [6.716, 6.516, 8.903], [3.444, 5.372, 5.946], [4.472, 10.071, 8.579], [1.948, 3.514, 6.945], [8.266, 5.384, 13.114], [4.605, 0.079, 10.101], [2.856, 9.693, 6.176], [0.869, 6.149, 12.176], [7.779, 3.094, 11.812], [3.454, 5.824, 9.207], [6.522, 8.157, 10.91], [3.914, 1.423, 12.918], [8.104, 3.951, 9.147], [0.556, 2.949, 9.138], [3.469, 4.04, 6.895], [1.149, 9.38, 11.294], [7.447, 10.14, 6.922], [8.992, 8.578, 11.661], [1.697, 5.555, 16.966], [1.599, 8.193, 13.852], [2.03, 5.196, 11.61], [0.424, 0.052, 13.397], [3.98, 4.497, 8.4], [5.157, 0.792, 7.754], [2.128, 5.568, 10.037], [6.137, 2.233, 9.996], [5.868, 0.844, 10.812], [7.414, 4.981, 6.859], [7.842, 9.112, 10.712], [3.561, 1.436, 18.35], [6.534, 3.876, 18.869], [8.076, 5.187, 18.716], [7.825, 6.544, 20.447], [3.187, 8.877, 18.212], [0.613, 8.173, 18.875], [3.322, 5.391, 16.678], [4.88, 10.339, 20.178], [8.214, 7.812, 18.716], [5.915, 4.669, 16.978], [9.612, 2.83, 20.978], [2.639, 9.54, 24.625], [6.238, 7.856, 20.894], [2.636, 2.855, 23.1], [4.343, 1.684, 20.288], [6.136, 8.104, 23.105], [0.241, 7.996, 12.436], [4.387, 6.701, 22.619], [5.054, 10.348, 16.488], [9.638, 9.536, 24.63], [7.886, 9.223, 22.812], [2.636, 1.479, 24.572], [6.281, 2.01, 17.638], [0.936, 5.475, 18.398], [4.389, 0.19, 24.197], [9.472, 9.311, 19.498], [1.055, 6.696, 20.442], [2.637, 6.73, 24.575], [0.887, 9.223, 22.809], [0.89, 6.702, 22.618], [9.199, 2.822, 16.565], [0.887, 3.973, 22.807], [6.137, 2.856, 23.1], [7.888, 0.189, 24.198], [2.634, 4.288, 24.626], [7.885, 6.703, 22.619], [2.671, 8.002, 20.957], [4.386, 1.452, 22.616], [7.887, 5.439, 24.198], [0.889, 1.451, 22.614], [9.637, 2.855, 23.099], [9.712, 0.262, 20.853], [6.138, 4.284, 24.629], [2.627, 0.975, 12.067], [4.386, 5.439, 24.2], [7.888, 1.451, 22.615], [8.328, 0.946, 17.391], [0.888, 5.439, 24.197], [9.637, 6.726, 24.572], [0.868, 1.591, 20.466], [4.387, 3.974, 22.812], [1.644, 10.481, 19.696], [9.637, 8.105, 23.104], [2.633, 2.418, 21.036], [4.39, 9.226, 22.808], [9.637, 1.475, 24.568], [6.407, 5.088, 20.594], [2.638, 8.106, 23.102], [4.403, 8.436, 19.827], [0.888, 0.19, 24.196], [8.272, 2.629, 18.899], [4.231, 5.247, 20.685], [5.858, 9.195, 14.171], [6.136, 9.533, 24.634], [9.568, 7.949, 20.998], [9.638, 4.286, 24.627], [10.063, 0.056, 17.917], [8.063, 1.449, 20.579], [4.281, 6.494, 19.299], [9.843, 4.134, 19.184], [6.138, 1.474, 24.567], [7.888, 3.974, 22.81], [6.134, 6.725, 24.575], [4.559, 3.67, 19.434], [5.333, 1.001, 12.313], [4.056, 3.014, 13.021], [4.673, 4.6, 15.875], [3.74, 0.586, 14.313], [10.205, 3.509, 15.449], [7.349, 6.956, 15.8], [7.774, 0.047, 19.174], [9.501, 7.59, 14.194], [9.38, 5.196, 15.489], [7.202, 8.063, 17.268], [5.734, 8.101, 17.93], [8.505, 6.353, 14.625], [0.832, 1.89, 15.344], [4.221, 2.986, 15.839], [1.612, 9.559, 18.164], [4.587, 9.652, 14.987], [2.28, 5.224, 20.826], [7.577, 9.606, 16.756], [1.356, 9.596, 16.054], [1.378, 6.979, 16.252], [4.652, 1.535, 17.025], [0.651, 2.704, 18.883], [0.28, 0.342, 15.1], [6.246, 2.391, 20.829], [9.812, 5.526, 20.586], [9.17, 0.436, 15.416]]}, "structure_after_r2SCAN": {"cell_angstrom": [10.5, 10.5, 30.0], "elements": "Si Si O O O Si O Si Si O O Si O O Si O O O O O O Si O O Si Si Si Si O O O Si O O O O Si O Si O O O O O Si O O O Si O O Si O Si O O Si O O O Si O Si O O O O O Si O Si O Hf O Hf O O O O O O O O O Hf Hf Hf Hf O O O O O O O Hf Hf Hf O O O O O Hf Hf O O O O Hf O Hf O O O Hf O Hf Hf O Hf O O Hf O O O O Hf Hf Hf O Hf O O O O O Hf O Hf O O O O O O V O V O O O O V O V O O Ti V O O O O Ti O V O O O", "tags": "110100111011100001001011010000100110001000000011011111000101111100111011111111111121212121222112112221222221222212122122121212212121112121111222111111111111111111111111111", "positions_angstrom": [[4.863, 4.46, 12.646], [5.762, 7.547, 9.682], [6.332, 1.3, 5.366], [1.615, 4.467, 15.719], [5.314, 8.679, 8.574], [4.929, 1.329, 6.22], [7.373, 0.077, 11.001], [7.046, 3.519, 10.462], [1.355, 0.349, 11.82], [9.841, 3.925, 7.093], [5.526, 4.958, 14.096], [9.043, 3.988, 12.51], [1.898, 3.592, 11.533], [1.359, 10.039, 5.613], [8.41, 9.022, 7.56], [3.289, 8.158, 5.793], [5.456, 6.79, 6.589], [5.845, 4.404, 11.3], [3.045, 9.826, 7.806], [9.927, 9.384, 7.131], [4.517, 6.648, 10.156], [8.284, 3.799, 7.555], [0.385, 1.477, 11.199], [9.821, 3.263, 13.761], [10.483, 0.13, 6.258], [2.444, 8.242, 15.223], [7.74, 1.018, 6.14], [6.879, 6.454, 7.284], [4.402, 2.863, 6.3], [0.426, 1.409, 7.128], [10.015, 4.106, 11.237], [3.821, 6.833, 6.572], [3.861, 0.31, 5.53], [3.58, 5.42, 12.362], [4.063, 8.239, 15.151], [8.003, 7.577, 6.955], [0.567, 2.962, 7.52], [3.082, 6.84, 8.051], [0.605, 3.016, 10.727], [7.867, 2.301, 7.127], [8.279, 9.181, 9.152], [9.19, 0.723, 5.387], [6.716, 6.516, 8.903], [3.444, 5.372, 5.946], [4.472, 10.071, 8.579], [1.948, 3.514, 6.945], [8.449, 5.393, 13.122], [4.684, 0.078, 10.103], [2.856, 9.693, 6.176], [0.987, 6.152, 12.234], [7.875, 3.116, 11.821], [3.487, 5.838, 9.209], [6.599, 8.131, 10.912], [4.066, 1.477, 12.899], [8.104, 3.951, 9.147], [0.556, 2.949, 9.138], [3.469, 4.04, 6.895], [1.339, 9.388, 11.182], [7.447, 10.14, 6.922], [9.146, 8.559, 11.606], [2.187, 5.598, 16.79], [1.877, 8.219, 13.76], [2.142, 5.206, 11.639], [0.684, -0.001, 13.313], [3.98, 4.497, 8.4], [5.157, 0.792, 7.754], [2.178, 5.592, 10.068], [6.28, 2.202, 9.94], [5.978, 0.837, 10.77], [7.414, 4.981, 6.859], [7.926, 9.081, 10.729], [4.428, 1.276, 18.169], [7.164, 3.757, 18.768], [8.679, 5.066, 18.619], [8.438, 6.403, 20.372], [3.804, 8.758, 18.08], [1.28, 8.184, 18.868], [3.806, 5.37, 16.624], [5.568, 10.212, 20.11], [8.785, 7.665, 18.598], [6.441, 4.632, 16.878], [10.274, 2.712, 20.889], [3.309, 9.413, 24.534], [6.911, 7.744, 20.813], [3.306, 2.729, 23.009], [4.982, 1.541, 20.185], [6.806, 7.978, 23.014], [0.436, 8.039, 12.4], [5.057, 6.574, 22.528], [5.823, 10.3, 16.071], [10.308, 9.409, 24.539], [8.556, 9.096, 22.722], [3.306, 1.352, 24.481], [7.046, 1.968, 17.358], [1.437, 5.431, 18.206], [5.059, 0.063, 24.106], [10.048, 9.17, 19.393], [1.67, 6.616, 20.364], [3.307, 6.603, 24.484], [1.557, 9.096, 22.719], [1.56, 6.575, 22.528], [9.951, 2.908, 16.607], [1.557, 3.846, 22.716], [6.807, 2.729, 23.009], [8.558, 0.062, 24.107], [3.305, 4.161, 24.535], [8.555, 6.576, 22.528], [3.322, 7.888, 20.858], [5.056, 1.325, 22.525], [8.557, 5.312, 24.108], [1.559, 1.324, 22.523], [10.307, 2.728, 23.008], [10.413, 0.13, 20.705], [6.808, 4.157, 24.538], [2.805, 1.003, 12.024], [5.057, 5.313, 24.11], [8.558, 1.324, 22.524], [8.989, 0.902, 17.367], [1.558, 5.312, 24.106], [10.308, 6.599, 24.482], [1.542, 1.506, 20.374], [5.057, 3.847, 22.721], [2.56, 10.53, 19.583], [10.307, 7.978, 23.013], [3.302, 2.353, 20.943], [5.06, 9.099, 22.717], [10.307, 1.348, 24.477], [7.058, 4.927, 20.538], [3.308, 7.979, 23.012], [5.026, 8.346, 19.735], [1.558, 0.063, 24.105], [8.921, 2.516, 18.833], [4.875, 5.133, 20.582], [6.151, 9.201, 13.655], [6.806, 9.407, 24.543], [10.186, 7.832, 20.901], [10.308, 4.159, 24.536], [10.732, 0.014, 17.917], [8.736, 1.334, 20.51], [5.081, 6.394, 19.214], [10.482, 4.031, 19.064], [6.808, 1.347, 24.476], [8.558, 3.847, 22.719], [6.804, 6.598, 24.484], [5.21, 3.547, 19.338], [5.486, 1.149, 12.254], [4.143, 3.065, 13.079], [5.154, 4.573, 15.83], [4.012, 0.558, 14.252], [10.672, 3.592, 15.303], [7.645, 6.943, 15.73], [8.388, -0.048, 19.093], [9.749, 7.643, 14.14], [9.751, 5.228, 15.411], [7.75, 8.05, 17.207], [6.315, 8.269, 17.896], [8.81, 6.361, 14.582], [1.36, 2.001, 15.019], [4.76, 2.945, 15.782], [2.278, 9.556, 18.11], [5.045, 9.638, 14.688], [2.914, 5.147, 20.612], [8.306, 9.53, 16.679], [1.921, 9.688, 15.942], [1.889, 7.069, 16.18], [5.41, 1.444, 16.784], [1.338, 2.643, 18.803], [0.84, 0.42, 14.985], [6.899, 2.238, 20.695], [10.451, 5.414, 20.474], [9.768, 0.543, 15.421]]}, "run_times": ["melt and quench of 2 cells with the learned potential PET-MAD, 64 runs (171 atoms): 2,806 to 5,474 s each on 4 vCPUs (AMD EPYC, Intel Xeon).", "r²SCAN relaxation, 127 runs (171 atoms): 115 to 875 s each on 16 vCPUs (AMD EPYC, Intel Xeon).", "HSE06 single point, 4 runs (171 atoms): 516 to 1,240 s each on 16 vCPUs (AMD EPYC, Intel Xeon)."]}